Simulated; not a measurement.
{"film": "amorphous InGaZnO₄ (cooled at 3 K/ps)", "defect": "an oxygen vacancy", "series": "Oxygen vacancies in amorphous InGaZnO₄ (cooled at 3 K/ps), from site to site", "method": "Plane-wave PAW DFT in our DFT code, at the one k-point (¼, ¼, ¼) and at the film's own fixed lattice. r²SCAN found the structures, with the middle of a smooth cutoff at 330 eV in the searches and then at 540 eV. HSE06, DD-PBE0 and HISS are single points at those structures, at 510 eV. DD-PBE0 has 1/ε∞ = 0.275 of exact exchange, by the film's calculated ε∞, and HISS is a double range-separated hybrid. An even number of electrons was relaxed without spin, and then tested for a lower magnetic state in r²SCAN, but in the hybrids only at saddles with a narrow gap. \"HSE06, relaxed\" is no single point, but has each structure converged again in HSE06. At each charge DFT relaxed starting structures about the site, and for a full shell that stayed there a learned potential proposed more. The lowest form at the site was taken, which needn't be the lowest in the cell. Where hops were searched, it then settled, step by step, into any lower minimum that it reaches with its electrons kept, either over less than 0.2 eV or, if that minimum is no hop away, by a way no higher than its lowest hop. Values are for the settled form unless they say otherwise. A vacancy lies at that O site of the perfect film which is left over when all O are matched to those by the least movement, so it can move while trapped electrons stay on some of the same metals. An ionised one often settles at another site, and its main level then includes that move. Annealing, which wasn't done, would let an ionised one find lower sites and the glass close up further about it, and so raise its levels. A formation energy has the Fermi level at the conduction edge, counts O from ½O₂ and H from ½H₂ at rest, and has Kumagai and Oba's correction for a charge's images. A level (q/q′) is the Fermi level at which those charges tie. Levels are counted from the same method's conduction edge in the perfect cell, with its atoms at rest, so a negative one is in the gap and a positive one in the band. That edge is at Γ, from a 2×2×2 mesh. Electrons that spread over more than a quarter of the atoms are the band's, and give no value. Atoms' shares and charges, lengths and harmonic wavenumbers are r²SCAN's. A free energy adds the ideal gas and three modes for each atom that comes or goes, and no other change in the film's vibrations or edges. To see whether the glass itself had relaxed, each full shell's form was undone, with any missing O put back in the best of up to 25 holes. A form one hop away wasn't, and may include such a gain. It's the end of one of the lowest few hops, and others may end lower. In, Ga and Zn count as bonded to O within 2.65, 2.35 and 2.5 Å, and to H within 2.45, 2.2 and 2.25. A bond to O is broken or made if it passes that by 0.15 Å on both sides. Coordinates are in Å from the O, the vacant site, the H or the middle of two H.", "film's_making": "The film is modelled by 8 cubic, periodic and stoichiometric cells of 168 atoms, with no surface and no hydrogen of their own. A learned potential cooled each from a melt, at 3 K/ps from 1,900 to 700 K, at no pressure. r²SCAN relaxed the cells to zero pressure, though a cube keeps a shear stress of about 1 GPa, and aged them: it put a vacancy (neutral, and +2) or a proton at each O, or a hydride beside each metal atom, relaxed, undid that and relaxed again, and kept any form that was over 0.04 eV lower with no O–O or metal–metal bond. A wider search can still find lower ones. A sputtered or ALD film isn't made so, and its structure may differ.", "known_errors": "At 34 sites r²SCAN's search was repeated with twice the effort and another seed. Of their 60 forms, 49 kept their energy within 0.05 eV. Seven came out lower, by up to 0.4 eV (about 30% of r²SCAN's gap), and four higher, by up to 0.75. Forms in five compositions were relaxed again in cells eight times as large, in r²SCAN at the lower cutoff and with no new search. Some bare vacancies then gave their electrons to the band, and fell by 0.4 to 1.5 eV (30% of r²SCAN's gap or more), so the small cell can hold forms that a film wouldn't. They were all three neutral ones whose filled level lay within 0.3 eV of the conduction edge, three of 13 from there to 0.7, and seven of nine at +1 within 0.6, but none of 13 deeper forms. With electrons kept at the defect, 39 levels moved by 0.05 eV (root mean square; 4% of that gap), and 81 formation energies by 0.06, but 20 others, in which more than five atoms move over 0.5 Å, by 0.18 (15%). At the same structures, 16 r²SCAN levels differed in VASP by 0.04 eV, and 40 formation energies by 0.07 (root mean squares; 3 and 5% of the gap). From each method's conduction edge, 29 levels lay on average 0.57 eV higher in r²SCAN than in the RPA with G₀W₀'s edge, and 0.40 higher in HSE06 (19 and 14% of G₀W₀'s gap). DD-PBE0's and HISS's differed from the RPA's by 2 and 5% of it (root mean squares), though their gaps are 17% wider. Where the ionised vacancy barely stays at its site, how far it settles depends on the search. ", "lab_check": "We found no measured thermodynamic level or formation energy of this defect in an amorphous film, so those and their trends with composition are unchecked. In crystalline ZnO, each method makes the vacancy deep, with no stable +1 charge, as is observed. Its filled level's depth there was 32% (1.0 eV) less than its absorption peak's energy in HSE06, which misses our bar of 0.8 eV, and 9 to 11% less in DD-PBE0 and HISS. With no bar set, 53 neutral vacancies' filled levels in amorphous InGaZnO₄ were compared with the mean optical depths of states in two sorts of transistor, which were put down to vacancies only by comparison with DFT. On average HSE06's were 17 and 31% too shallow, DD-PBE0's 36 and 13% too deep, and HISS's within 15%. HSE06's gap of amorphous InGaZnO₄ is 21% under measured ones, and DD-PBE0's and HISS's are 8 to 9% over.", "cell": {"atoms": "In24 Ga24 Zn24 O96", "side_Å": 12.95, "film's_density_g/cm³": 5.88}, "site": "cell 2, site 92 (In2Zn), an O that was chosen at random, apart from its cell's others", "that_O_in_the_perfect_film": {"its_metals_(and_how_many_O_each_has)": "Zn at 1.99 Å (4 O), In at 2.03 Å (4 O), In at 2.05 Å (6 O)", "Bader_charge_e": -1.27, "electron's_potential_energy_over_the_mean_at_O_eV": 0.47, "atoms_within_3.5_Å_xyz": "O 0.00 0.00 0.00; Zn -0.22 1.97 0.23; In 0.20 -0.74 -1.88; In -1.12 -0.53 1.63; O 0.11 1.66 2.16; O 1.20 1.09 -2.21; O -2.45 -1.74 0.43; Ga 2.47 1.50 -0.95; O -2.74 0.89 1.15; O 3.15 0.18 0.25; O 0.40 -1.04 3.00; O 1.97 -1.80 -1.78; O -1.73 2.71 -0.75; O 1.59 2.93 -0.07; Zn 1.48 0.58 2.95; Ga 3.00 -1.65 -0.29"}, "cell's_gap_eV": {"r²SCAN": 1.56, "HSE06": 2.73, "DD-PBE0": 3.67, "HISS": 3.66, "HSE06, relaxed": 2.78}, "calculated_static_permittivity_in_the_correction": 12.8, "charges": [{"charge": "+2", "starting_structures": "27, of which 2 went to another place or bonding", "film's_change": {"furthest_move": "In by 1.41 Å", "move_over_0.5_Å": "1 In and 1 Zn", "bonds_made": "2 In–O"}, "atoms_within_3.5_Å_xyz": "In -1.15 -0.43 1.80; O 0.98 0.94 -2.01; O 0.14 1.43 2.04; Zn -0.32 2.43 0.46; O -2.19 -1.58 0.39; Ga 2.36 1.49 -0.94; O -2.66 0.94 1.18; O 3.08 0.19 0.27; O 0.40 -1.08 3.01; O -1.75 2.73 -0.75; O 1.55 2.97 -0.06; In 0.89 -0.93 -3.11; O 2.14 -1.88 -1.84; Zn 1.52 0.51 3.07; Ga 3.04 -1.65 -0.28", "formation_energy_eV": {"r²SCAN": 3.29, "HSE06": 3.62, "DD-PBE0": 4.47, "HISS": 4.76, "HSE06, relaxed": 3.67}, "of_which_the_images'_correction_in_r²SCAN_eV": 0.47, "a_lower_form_one_hop_away": {"hop": "the vacancy moves", "barrier_in_r²SCAN_eV": 0.54, "formation_energy_eV": {"r²SCAN": 2.78, "HSE06": 3.07, "DD-PBE0": 3.92, "HISS": 4.13, "HSE06, relaxed": 3.13}, "notes": ["This site's list of hops leaves it out, as its search keeps only one for each place and each highest saddle.", "As an exception, this one was undone too, in r²SCAN at the lower cutoff, which showed no gain of the film's own of over 0.05 eV."]}}, {"charge": "+1", "starting_structures": "6, of which 3 gave electrons to the conduction band", "trapped_electrons": {"of_the_highest_filled_level": "In with 4 O has 24% (and gains 0.33 e), In with 5 O has 12% (and gains 0.21 e)", "closest_of_those_metals": "In–In at 3.41 Å, against 3.76 in the perfect film"}, "film's_change": {"furthest_move": "Zn by 1.26 Å", "move_over_0.5_Å": "1 Zn, 1 In, 3 O and 1 Ga", "bonds_broken": "1 Ga–O and 2 Zn–O", "bonds_made": "1 In–O, 1 Ga–O and 2 Zn–O"}, "trapped_electrons'_Kohn–Sham_level_eV": {"r²SCAN": -0.71, "HSE06": -1.24, "DD-PBE0": -2.06, "HISS": -1.73, "HSE06, relaxed": -1.24}, "formation_energy_eV": {"r²SCAN": 3.34, "HSE06": 3.51, "DD-PBE0": 4.0, "HISS": 4.48, "HSE06, relaxed": 3.55}, "of_which_the_images'_correction_in_r²SCAN_eV": 0.15}, {"charge": "0", "starting_structures": "27, of which 4 gave electrons to the conduction band", "trapped_electrons": {"of_the_highest_filled_level": "In with 4 O has 21% (and gains 0.59 e), In with 5 O has 16% (and gains 0.49 e)", "closest_of_those_metals": "In–In at 2.96 Å, against 3.76 in the perfect film"}, "film's_change": {"furthest_move": "Zn by 1.23 Å", "move_over_0.5_Å": "1 Zn, 1 In, 3 O and 1 Ga", "bonds_broken": "1 Ga–O and 2 Zn–O", "bonds_made": "1 Ga–O and 2 Zn–O"}, "atoms_within_3.5_Å_xyz": "In -0.05 -1.26 -1.26; In -1.08 -0.62 1.44; Zn -0.15 2.03 0.08; O 0.74 1.04 -1.60; O 0.20 1.57 1.95; Ga 2.43 1.43 -0.94; O -2.63 0.94 1.15; O 0.40 -1.07 2.93; O 1.97 -1.74 -1.73; O 3.19 0.11 0.24; O -2.82 -1.67 0.53; O -1.72 2.73 -0.79; Zn 1.49 0.53 2.96; O 1.73 2.98 -0.06", "trapped_electrons'_Kohn–Sham_level_eV": {"r²SCAN": -0.88, "HSE06": -1.5, "DD-PBE0": -2.34, "HISS": -2.03, "HSE06, relaxed": -1.59}, "formation_energy_eV": {"r²SCAN": 2.86, "HSE06": 2.74, "DD-PBE0": 2.82, "HISS": 3.3, "HSE06, relaxed": 2.74}}], "level_(+2/0)_from_the_conduction_edge_eV": {"r²SCAN": -0.21, "HSE06": -0.44, "DD-PBE0": -0.83, "HISS": -0.73, "HSE06, relaxed": -0.47}, "that_level_with_the_lower_forms_one_hop_away_eV": {"r²SCAN": 0.04, "HSE06": -0.16, "DD-PBE0": -0.55, "HISS": -0.42, "HSE06, relaxed": -0.2}, "stable_charge_at_the_conduction_edge,_before_any_hop": {"r²SCAN": "0", "HSE06": "0", "DD-PBE0": "0", "HISS": "0", "HSE06, relaxed": "0"}, "those_methods_agree_on_it": true, "levels_with_every_charge_at_the_chosen_site_eV": {"(+2/+1)": {"r²SCAN": 0.05, "HSE06": -0.11, "DD-PBE0": -0.47, "HISS": -0.29, "HSE06, relaxed": -0.12}, "(+1/0)": {"r²SCAN": -0.47, "HSE06": -0.78, "DD-PBE0": -1.19, "HISS": -1.18, "HSE06, relaxed": -0.81}}, "correlation_energy_U_there,_the_second_electron's_level_less_the_first's_eV": {"r²SCAN": -0.52, "HSE06": -0.67, "DD-PBE0": -0.72, "HISS": -0.89, "HSE06, relaxed": -0.68}, "notes": ["In r²SCAN, the other charge is the stable one after that hop."], "note_on_the_runs": "A run of rough relaxations has up to four, with the time of all and the steps of the longest.", "run_times": ["rough r²SCAN relaxations of a search, in our DFT code, 27 runs (167 to 168 atoms): 53 to 812 s each on 8 vCPUs (AMD EPYC, Intel Xeon).", "relaxations with a learned potential, and not DFT, 2 runs (167 atoms): 5 to 7 s each on one shared H100.", "r²SCAN relaxation and single point, in our DFT code, 6 runs (167 to 168 atoms): 190 to 374 s each on 8 vCPUs (AMD EPYC).", "single points in HSE06, DD-PBE0, HISS, with the search for lower states, in our DFT code, 4 runs (167 to 168 atoms): 37 to 145 s each on one H200.", "HSE06 relaxation and single point, in our DFT code, 4 runs (167 to 168 atoms): 21 to 59 s each on one H200.", "rough r²SCAN relaxations of a search, in our DFT code, 18 runs (167 to 168 atoms): 217 to 1,238 s each on 4 vCPUs (AMD EPYC, Intel Xeon).", "the molecule O₂ in each method, in our DFT code (2 atoms): 256 s on 8 vCPUs (AMD EPYC).", "r²SCAN force constants by finite differences, in our DFT code (168 atoms): 221 s on 8 vCPUs (AMD EPYC).", "r²SCAN saddle search and single point, in our DFT code (167 atoms): 247 s on 8 vCPUs (AMD EPYC).", "single points in HSE06, DD-PBE0, HISS, with the search for lower states, in our DFT code (167 atoms): 42 s on one H100.", "HSE06 relaxation and single point, in our DFT code (167 atoms): 23 s on one H100.", "single points in r²SCAN, HSE06, DD-PBE0, HISS, with the search for lower states, in our DFT code (168 atoms): 119 s on one H200.", "single points in HSE06, with the search for lower states, in our DFT code (168 atoms): 41 s on one H200."]}